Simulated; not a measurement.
{"formula": "TlNpMoO6", "space_group": "P-31c", "property": "effective masses", "method": {"name": "r²SCAN without spin–orbit coupling or phonons, as the bare bands' conductivity masses, averaged over each edge's carriers at 300 K", "program": "The DFT code and BoltzTraP2 26.3.1"}, "notes": ["A carrier's mass is the harmonic mean over directions.", "The distance to the next band is the least at one k-point, among the states within 0.1 eV of the edge.", "The masses are averaged over magnetic domains.", "A density-of-states mass is that of one band with both spins which would hold as many carriers.", "The moments are held in their order, which a real crystal may have lost at 300 K. Another order, even of nearly the same energy, can halve or double a heavy mass.", "Values are capped at 50 mₑ. A heavier mass is only rough, and the interpolation's noise can make it far too light.", "In reality an actinide's 5f bands are much changed by spin–orbit coupling and by correlation, which are left out, so the figures for any edge that is made of them are only a rough guide.", "The remaining notes are on the crystal's structure and ground state.", "A partly filled 5f shell has several states in r²SCAN, and a calculation can end in one that is up to 0.1 eV per atom above the lowest, with another gap and another ranking of the magnetic orders.", "The ground state's moments on neptunium are the spins alone, without the orbital moments that spin–orbit coupling brings. The real moments on neptunium, and their order, may be quite different, or they may vanish.", "r²SCAN puts the filled 5f levels of neptunium too high and the empty ones too low, so the real gap may be much wider than r²SCAN's, as it was by 1.5 to 2 eV in our tests of three dioxides.", "r²SCAN can choose the wrong magnetic order, or give one to a crystal that really has none."], "caution": "Some of these results are doubtful; see the notes after them.", "values": {"electron_mass_mₑ": 3.6, "electron_masses_by_direction_mₑ": {"in the ab plane": 2.6, "along c": 16}, "electron_density_of_states_mass_mₑ": 3.5, "effective_density_of_conduction_states_at_300_K_per_cm3": 1.6e+20, "conduction_bottom_at": "M", "distance_to_the_next_conduction_band_of_its_spin_eV": 0.02, "distance_to_the_conduction_bottom_of_the_other_spin_eV": 0.25, "hole_mass_mₑ": 13, "hole_masses_by_direction_mₑ": {"in the ab plane": 9.0, "along c": "over 50"}, "hole_density_of_states_mass_mₑ": 9.2, "effective_density_of_valence_states_at_300_K_per_cm3": 7e+20, "valence_top_at": "M", "distance_to_the_next_valence_band_of_its_spin_eV": 0.0, "distance_to_the_valence_top_of_the_other_spin_eV": 0.82}, "structure": {"cell": {"a": 5.545, "c": 11.825}, "sites": [["Tl", "2b", 0, 0, 0], ["Np", "2c", "1/3", "2/3", 0.25], ["Mo", "2d", "2/3", "1/3", 0.25], ["O", "12i", 0.0279, 0.3984, 0.6588]], "relaxed_in": "r²SCAN", "starting_structure": "a calculated one from the Alexandria database"}, "ground_state": {"method": "r²SCAN", "program": "dft", "energy_above_hull_meV_per_atom": 129, "magnetic_order": "ferromagnetic", "kind_of_order_is_decided_in_this_method": false}, "notes_on_the_results": {"notes": ["Holes, whose edge lies at M: 8.98 mₑ in the ab plane and 93 along c, with a harmonic mean of 12.8. Their density-of-states mass, that of one band with both spins which would hold as many carriers as all their valleys do, is 9.19 mₑ. At the edge's own wavevector, the next band of its spin lies 0.04 eV lower. Among the states within 0.1 eV of the edge, that vertical distance falls to zero. The other spin's edge lies about 0.82 eV lower.", "HSE06 puts the valence top in the other spin, so the holes' masses may differ from these.", "The gap of these bands, 0.82 eV, is well under HSE06's, 2.36, so their edges may be other states than the real ones, or have other shapes.", "The remaining notes are on the crystal's structure and ground state.", "The magnetic order is undecided, since the lowest states are too close to rank with confidence.", "A distortion to a lower symmetry strains the crystal by up to 2.3% and shifts atoms by up to 0.08 Å, which is averaged out in the structure that is given."], "on_the_method": {"known_error": "We have no test on magnets or on bands as narrow as its electrons' and holes', whose masses depend strongly on the functional, and whose real carriers often hop as small polarons."}}, "run_times": {"this_property": ["r²SCAN single point with band energies, 5 runs (18 atoms, 120 k-points, spin-polarised): from 26 s (bands at 68 k-points) to 2.8 min (bands at 320 k-points) on 16 vCPUs, summing to 6.6 min.", "BoltzTraP2, band interpolation and Boltzmann transport (18 atoms, 12 bands, 378 irreducible k-points): 7 s on 4 vCPUs (AMD EPYC).", "Together these used 1.8 vCPU-hours."]}}